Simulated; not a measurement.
{"formula": "NiSe2I", "space_group": "C2/m", "property": "one free layer's structure and bands, and the energy to peel it off the crystal", "method": {"name": "r²SCAN+rVV10", "program": "dft", "known_error": "In our tests its exfoliation energies lay within the wide scatter of measurements for three crystals and 35% under the one measurement for a fourth, and of gapless layers only graphene has been compared, whose work function it put 0.3 eV too low."}, "notes": ["The layer's values leave out spin–orbit coupling.", "The shortest contact between the crystal's layers is I–I.", "The layer was relaxed with about 14 Å of vacuum between its images, keeping its symmetry, and wasn't tested for distortions or unstable vibrations. Its cell is converged to about 0.3% by its stress, with any steps made between relaxations in fixed cells.", "The space group and the ground state are the bulk crystal's, as are the sizes of the errors in the later notes, though their warnings about the method hold for the layer too."], "structure": {"free_layer": {"layer_group_in_its_standard_setting": "c2/m11", "cell": {"a": 3.531, "b": 6.311, "gamma": 106.25}, "columns": ["element", "x", "y", "height_Å"], "atoms": [["Ni", 0.668, 0.3361, -1.161], ["Ni", 0.332, 0.6639, 1.161], ["Se", 0.3006, 0.6012, -1.128], ["Se", 0.0312, 0.0625, -1.125], ["Se", 0.9688, 0.9376, 1.125], ["Se", 0.6994, 0.3988, 1.128], ["I", 0.6609, 0.3218, -3.733], ["I", 0.3391, 0.6782, 3.733]], "relaxed_in": "r²SCAN+rVV10"}, "bulk_crystal": {"cell": {"a": 12.095, "b": 3.548, "c": 10.974, "beta": 116.54}, "sites": [["Ni", "4i", 0.2155, 0, 0.1171], ["Se", "4i", 0.1527, 0, 0.8836], ["Se", "4i", 0.4217, 0, 0.8852], ["I", "4i", 0.3116, 0, 0.3785]], "relaxed_in": "r²SCAN+rVV10", "starting_structure": "a calculated one from the Open Quantum Materials Database"}}, "values": {"exfoliation_energy_meV_per_Å2": 13.6, "exfoliation_energy_meV_per_atom": 37, "layer_band_gap_eV": 0.0, "layer_states_at_fermi_level_per_eV_per_atom": 0.41, "layer_work_function_eV": 5.31, "layer_magnetic_order": "none", "layer_thickness_between_outermost_nuclei_Å": 7.47, "layer_strain_when_freed_percent": {"least": -0.5, "greatest": 0.2}, "layer_spacing_in_the_crystal_Å": 9.82, "shortest_contact_between_layers_Å": 4.0}, "ground_state": {"method": "r²SCAN+rVV10", "program": "dft", "energy_above_hull_meV_per_atom": 45, "magnetic_order": "none"}, "notes_on_the_results": {"notes": ["The remaining notes are on the crystal's structure and ground state.", "The crystal's relaxation began in space group P-1 with 8 atoms in the primitive cell, and ended within 0.03 Å of the higher symmetry of space group C2/m."]}, "run_times": {"this_property": ["r²SCAN+rVV10 single point, 11 runs (8 atoms): from 25 s (144 k-points, cell with vacuum) to 82 s (144 k-points, spin-polarised, cell with vacuum) on 16 vCPUs (Intel Xeon), summing to 10 min.", "r²SCAN+rVV10 relaxation in a fixed cell, 5 runs (8 atoms, 144 k-points, cell with vacuum): from 19 s to 41 s (both of those: 5 steps) on 16 vCPUs (Intel Xeon), summing to 2.5 min.", "r²SCAN+rVV10 single point with band energies (8 atoms, 144 k-points, bands at 173 k-points, cell with vacuum): 67 s on 16 vCPUs (Intel Xeon).", "Together these used 3.8 vCPU-hours."]}}